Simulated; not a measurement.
{"formula": "Na2MnNpTe4", "space_group": "P2/m", "property": "magnetic ground state among collinear orders", "method": {"name": "r²SCAN+rVV10", "program": "dft", "known_error": "On compounds of Ce, Yb and the actinides in our tests, it told rightly whether a magnet has a net moment or is an antiferromagnet in 29 of 41, and gave moments to 30 of 43 that have no magnetic order."}, "notes": ["The moments are spins alone, and a site's is that within a sphere whose radius is about 0.4 of its atom's shortest bond.", "A label such as Te1 counts that element's sites, in the structure's order.", "The values with spin–orbit coupling rest on a further run, with no atom moved and the spins started along c. All the others leave it out. A small change in an actinide's spin doesn't show that the coupling matters little.", "The polarisation is averaged over about 0.1 eV.", "A partly filled 5f shell has several states in r²SCAN, and a calculation can end in one that is up to 0.1 eV per atom above the lowest, with another gap and another ranking of the magnetic orders. In our tests, r²SCAN's volumes for metals with moments on uranium, plutonium or americium ran from 6% too small to 15% too large.", "The moments on neptunium are the spins alone, without the orbital moment, which opposes the spin and is usually as large or larger. The real moments on neptunium, and their order, may be quite different, and in many such metals they vanish.", "r²SCAN+rVV10 can give a metal moments that are too large, or that the real one lacks, and can choose the wrong order."], "caution": "Some of these results are doubtful; see the notes after them.", "structure": {"cell": {"a": 7.586, "b": 4.271, "c": 7.822, "beta": 108.93}, "sites": [["Na", "1a", 0, 0, 0], ["Na", "1e", 0.5, 0.5, 0], ["Mn", "1f", 0, 0.5, 0.5], ["Np", "1g", 0.5, 0, 0.5], ["Te", "2m", 0.2166, 0, 0.7119], ["Te", "2n", 0.2486, 0.5, 0.2592]], "relaxed_in": "r²SCAN+rVV10", "starting_structure": "a calculated one from the Alexandria database"}, "values": {"magnetic_order": "ferromagnetic", "kind_of_order_is_decided_in_this_method": true, "net_moment_μB_per_formula_unit": 8.0, "magnetisation_T": 0.39, "site_moments_μB": {"Mn": 4.38, "Np": 3.63, "Te1": -0.1, "Te2": -0.08}, "spin_polarisation_at_fermi_level_percent": 100, "whole_band_gap_of_the_insulating_spin_eV": 1.78, "with_spin_orbit": {"sizes_of_spin_moments_μB": {"Mn": 4.41, "Np": 3.35}, "net_spin_moment_μB_per_formula_unit": 7.9}, "without_it_on_the_same_k_points": {"sizes_of_spin_moments_μB": {"Mn": 4.38, "Np": 3.63}, "net_spin_moment_μB_per_formula_unit": 8.0}, "list_of_orders": [{"order": "parallel spins", "energy_meV_per_magnetic_atom": 0}, {"order": "spins opposed in none of the Mn–Mn pairs at 4.27 Å, none of the Np–Np pairs at 4.27 Å, none of the Mn–Np pairs at 4.35 Å and all at 7.80 Å", "energy_meV_per_magnetic_atom": 7.5}, {"order": "spins opposed in none of the Mn–Mn pairs at 4.27 Å, none of the Np–Np pairs at 4.27 Å, half of the Mn–Np pairs at 4.35 Å and half at 7.80 Å", "energy_meV_per_magnetic_atom": 33}, {"order": "spins opposed in all of the Mn–Mn pairs at 4.27 Å, none of the Np–Np pairs at 4.27 Å, half of the Mn–Np pairs at 4.35 Å and half at 7.80 Å", "energy_meV_per_magnetic_atom": 38}, {"order": "Mn opposed to Np (spins opposed in none of the Mn–Mn pairs at 4.27 Å, none of the Np–Np pairs at 4.27 Å, all of the Mn–Np pairs at 4.35 Å and all at 7.80 Å)", "energy_meV_per_magnetic_atom": 66}]}, "ground_state": {"method": "r²SCAN+rVV10", "program": "dft", "energy_above_hull_meV_per_atom": 47}, "notes_on_the_results": {"notes": ["By their coarse meshes of k-points, the list's energies can be several meV off.", "This is the lowest state found from eight collinear starts. The list's distances and energies, per Mn or Np atom, are from rougher runs with fewer k-points, on the structure relaxed from parallel spins. With the two compared states relaxed and with the full k-points, the best other state (spins opposed in all of the Mn–Mn pairs at 4.27 Å, all of Np–Np at 4.27 Å, half of Mn–Np at 4.35 Å and half at 7.80 Å) lies 9.8 meV per Mn or Np atom higher. The gap depends on the magnetic order: on the k-points of the final runs in r²SCAN+rVV10, an order with opposed spins at +9.8 meV per Mn or Np atom has a gap of about 0.3 eV, where the given order has none. The list leaves out further states, from +39 up.", "The best other state, which lay at +54 meV per Mn or Np atom in the rougher runs, has relaxed into a structure that differs from the ground state's by a strain of up to 2.7% and shifts of up to 0.11 Å. A start with parallel spins that is relaxed from there reaches no clearly lower form.", "It is a half-metal, with its gap in the minority spin. DFT can miss strong correlation in the 5f bands of neptunium, so the real states at the Fermi level may be quite different."]}}